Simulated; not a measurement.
{"formula": "Tl3LaPu2S6", "space_group": "C2/m", "property": "relaxed structure and formation energy", "method": {"name": "r²SCAN+rVV10", "program": "dft", "known_error": "On compounds of Pa to Cm in our tests, with or without rVV10, it missed over 50 measured formation enthalpies by 0.07 to 0.08 eV per atom and 147 volumes by 2.2% on average. Its competing phases and elements may have used any of our builds. Put on one zero, their energies agreed within 0.13 meV per atom in nine of ten, but about one magnetic run in fifty ended in another state."}, "notes": ["A learned potential took the relaxation's first steps, and DFT finished it. No distortion of lower symmetry was looked for, except any that an order of spins or orbitals brings, so the crystal may be unstable against one.", "The hull is built from a list of measured and predicted phases of these elements, in the same method. Most of those were relaxed by a learned potential and then loosely by DFT, which in a few left the potential's cell as it was.", "In our tests the cohesive energies of Th to Cm missed by up to 1 eV per atom.", "Without spin–orbit coupling, which lowers free atoms of Tl, Pb, Bi and Po, the cohesive energy is too high.", "The density takes Pu's mass number as 244.", "A label such as Tl1 counts that element's sites, in the structure's order.", "Our list of phases has no other structure of this formula, so none was compared.", "A partly filled 5f shell has several states in r²SCAN, and a calculation can end in one that is up to 0.1 eV per atom above the lowest, with another gap and another ranking of the magnetic orders.", "The moments on plutonium are the spins alone, without the orbital moment, which opposes the spin and is usually as large or larger. The real moments on plutonium, and their order, may be quite different, or they may vanish. With five 5f electrons plutonium's real moment is about 1 μB at most, and with six it is zero, so a larger spin here doesn't mean a larger real moment.", "Plutonium has no stable isotope, so this crystal is radioactive.", "r²SCAN+rVV10 can choose the wrong magnetic order, or give one to a crystal that really has none."], "values": {"formation_energy_eV_per_atom": -1.589, "energy_above_hull_meV_per_atom": 4, "cohesive_energy_eV_per_atom": 4.69, "band_gap_eV": 0.93, "gap_is_direct": true, "least_direct_gap_eV": 0.93, "density_g_per_cm3": 7.19, "volume_Å3_per_atom": 27.56, "magnetic_order": "antiferromagnetic", "kind_of_order_is_decided_in_this_method": true, "net_moment_μB_per_formula_unit": 0.0, "dimensions_of_bonding": 3, "is_polar": false, "nearest_neighbours_Å": {"Pu–S": 2.8, "La–S": 2.88, "Tl–S": 3.2}, "neighbours": {"Tl1": "6 S (2 at 3.21 and 4 at 3.26 Å) [TlS₆ octahedron, angles 79 to 101°]", "Tl2": "6 S (2 at 3.20, 2 at 3.26 and 2 at 3.27 Å) [TlS₆ octahedron, angles 79 to 102°]", "La": "6 S (2 at 2.88 and 4 at 2.89 Å) [LaS₆ octahedron, angles 84 to 96°]", "Pu": "6 S (2 at 2.80 and 4 at 2.81 Å) [PuS₆ octahedron, angles 84 to 94°]", "S1": "2 Pu at 2.80 Å, 1 La at 2.88 Å and 3 Tl (1 at 3.21 and 2 at 3.27 Å)", "S2": "2 Pu at 2.81 Å, 1 La at 2.89 Å and 3 Tl (1 at 3.20 and 2 at 3.26 Å)"}, "lowest_mixture_of_other_formulas": [{"formula": "TlPuS2", "space_group": "R-3m", "share_of_atoms": 0.533, "formation_energy_eV_per_atom": -1.515, "structure_is_from": "Alexandria"}, {"formula": "TlLa5S8", "space_group": "I-4", "share_of_atoms": 0.233, "formation_energy_eV_per_atom": -2.313, "structure_is_from": "the Materials Project"}, {"formula": "Tl3PuS3", "space_group": "P2_1/m", "share_of_atoms": 0.233, "formation_energy_eV_per_atom": -1.05, "structure_is_from": "Alexandria"}], "energy_above_that_mixture_meV_per_atom": 4}, "structure": {"cell": {"a": 7.212, "b": 12.459, "c": 7.739, "beta": 108.01}, "sites": [["Tl", "2a", 0, 0, 0], ["Tl", "4g", 0, 0.3343, 0], ["La", "2d", 0, 0.5, 0.5], ["Pu", "4h", 0, 0.1667, 0.5], ["S", "4i", 0.2255, 0, 0.702], ["S", "8j", 0.2394, 0.3289, 0.705]], "relaxed_in": "r²SCAN+rVV10", "before_relaxation": {"source": "a calculated one from the Alexandria database", "space_group": "C2/m", "cell": {"a": 7.2, "b": 12.461, "c": 7.818, "beta": 107.83}, "sites": [["Tl", "2a", 0, 0, 0], ["Tl", "4g", 0, 0.3334, 0], ["La", "2d", 0, 0.5, 0.5], ["Pu", "4h", 0, 0.1667, 0.5], ["S", "4i", 0.2196, 0, 0.6968], ["S", "8j", 0.2394, 0.327, 0.6993]]}}, "notes_on_the_results": {"notes": ["Through its 6 S, each Tl shares edges with 6 Tl, 2 La and 4 Pu, and corners with 2 La and 4 Pu. Through its 6 S, La shares edges with 6 Tl and 6 Pu, and corners with 6 Tl. Through its 6 S, Pu shares edges with 6 Tl, 3 La and 3 Pu, and corners with 6 Tl.", "The formation energy is relative to hcp Tl, double hcp La, distorted δ-Pu (not its usual form, antiferromagnetic in r²SCAN+rVV10, unlike the real metal) and orthorhombic S₈.", "Its gap is called direct or indirect in the zone of the magnetic cell, which is 4 times as large as the crystal's primitive cell and folds its bands. r²SCAN puts the filled 5f levels of plutonium too high and the empty ones too low, so the real gap may be much wider than r²SCAN's. The calculation leaves out spin–orbit coupling, which may narrow or close its gap. In our tests on 202 insulators with thallium, it took 0.15 eV off the gap in the median, and up to 1.0.", "A further run with spin–orbit coupling didn't finish."]}, "run_times": {"relaxation_and_ground_state": ["The learned potential PET-OMat, first guess at the structure, which DFT may not use (12 atoms): 10 s on 4 vCPUs (AMD EPYC).", "r²SCAN+rVV10 single point (12 atoms, 30 k-points, spin-polarised): 76 s on 4 vCPUs (Intel Xeon).", "r²SCAN+rVV10 single point, 15 runs (spin-polarised): from 26 s (12 atoms, 4×4×4 k-mesh, light settings) to 2.3 min (48 atoms, 16 k-points, light settings) on 16 vCPUs, summing to 17 min.", "r²SCAN+rVV10 relaxation, 8 runs (spin-polarised): from 2.0 min (12 atoms, 135 k-points, 2 steps) to 20 min (48 atoms, 15 k-points, 6 steps) on 16 vCPUs, summing to 62 min.", "r²SCAN+rVV10 relaxation, 2 runs (24 atoms, spin-polarised): 17 min (32 k-points, 6 steps) and 23 min (96 k-points, 2 steps) on 32 vCPUs (Intel Xeon).", "r²SCAN+rVV10 relaxation, with its SCF unconverged, 2 runs (24 atoms, spin-polarised): 4.5 min (32 k-points) and 9.8 min (96 k-points) on 16 vCPUs (Intel Xeon).", "r²SCAN+rVV10 single point with band energies, 3 runs (48 atoms, spin-polarised): from 5.8 min (48 k-points, bands at 34 k-points) to 17 min (48 k-points, bands at 22 k-points) on 16 vCPUs, summing to 31 min.", "r²SCAN+rVV10+SOC single point with band energies, with its SCF unconverged (48 atoms, 12 k-points, bands at 10 k-points): 3.3 h on 16 vCPUs (Intel Xeon).", "r²SCAN+rVV10+SOC single point with band energies, unfinished (48 atoms, 12 k-points, bands at 10 k-points): 5.0 h on 16 vCPUs (Intel Xeon).", "Together these used 187 vCPU-hours."]}}